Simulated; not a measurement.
{"formula": "Li2PbMgO4", "space_group": "I-4m2", "property": "orbital make-up of the electronic states", "method": {"name": "r²SCAN, with Löwdin's projections of the states", "program": "our DFT code", "known_error": "In our tests on 61 crystals, our DFT code and VASP agreed within 0.05 eV on a centre and 1 point on a share nine times in ten, but another choice of orbitals often changes a share by 10 to 60% of itself, and typically moves a centre by 0.1 eV, or by 0.3 for an early metal's d and 0.7 for a metal's p."}, "notes": ["Our DFT code projects the states on free atoms' orbitals, made orthogonal by Löwdin's method, and our own script averages over energy, so counts and shares are approximate.", "A shell's centre is the mean energy of the middle 80% of its filled states, over all its element's atoms, and its marks are the means around their 10% and 90% points. Its count includes its share of the bonds, so a formally empty shell has one too.", "What a shell has below the lowest energy that is counted, as in the 2s bands of N, O and F, is left out, so its count can be short.", "Energies are from the valence-band top, and states are counted down to −12 eV, or −17 for Pb 6s. A shell may have gaps between its marks, so its centre is a mean and needn't be a level. Weight in a distant band can pull a mark far out, and the centre too.", "The shares of the highest filled and the lowest empty state are means over any states that are degenerate with them. Those within 0.3 eV can differ, since a flatter band nearby can outweigh that state.", "The rest of the states lies in shells that aren't named, such as most elements' outer s, or in no orbital, as between the atoms. Most metals' empty p shells aren't projected on, so their neighbours' counts and shares take in part of that weight.", "These states are calculated without spin–orbit coupling, which would split Pb 6p.", "The remaining notes are on the crystal's structure and ground state.", "The gap in r²SCAN is typically 20 to 30% too narrow, by our tests."], "values": {"filled_shells": {"Pb 6s": {"electrons_per_atom": 0.9, "centre_eV": -6.84, "lower_mark_eV": -8.6, "upper_mark_eV": -4.2}, "Pb 6p": {"electrons_per_atom": 0.9, "centre_eV": -3.34, "lower_mark_eV": -5.0, "upper_mark_eV": -1.7}, "O 2p": {"electrons_per_atom": 5.2, "centre_eV": -1.71, "lower_mark_eV": -4.0, "upper_mark_eV": -0.4}}, "shares_within_0.3_eV_of_the_valence_band_top_percent": {"O 2p": 96, "the rest": 4}, "shares_within_0.3_eV_of_the_conduction_band_bottom_percent": {"O 2p": 51, "Pb 6s": 22, "Pb 6p": 1, "the rest": 26}, "shares_of_the_highest_filled_state_percent": {"O 2p": 96, "the rest": 4}, "shares_of_the_lowest_empty_state_percent": {"O 2p": 49, "Pb 6s": 20, "the rest": 31}}, "structure": {"cell": {"a": 4.341, "c": 8.838}, "sites": [["Li", "2a", 0, 0, 0], ["Li", "2c", 0, 0.5, 0.25], ["Pb", "2b", 0, 0, 0.5], ["Mg", "2d", 0, 0.5, 0.75], ["O", "4e", 0, 0, 0.2606], ["O", "4f", 0, 0.5, 0.5153]], "relaxed_in": "r²SCAN", "starting_structure": "a calculated one, made by putting other elements into a structure from the Materials Project or the Crystallography Open Database and relaxing it with the learned potential PET-OMat"}, "ground_state": {"method": "r²SCAN", "program": "our DFT code", "energy_above_hull_meV_per_atom": 11, "magnetic_order": "none"}, "run_times": {"this_property": ["Our DFT code, r²SCAN single point with density of states (8 atoms, 7×7×7 k-mesh, 14×14×14 k-mesh for the density of states): 17 s on 16 vCPUs (Intel Xeon)."]}}